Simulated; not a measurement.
{"material": "amorphous SiO₂/largely crystalline HfO₂ with an oxide layer of 75% Ac and 25% Gd", "family": "dipole layers between amorphous silica and largely crystalline hafnia", "design": {"dopant": "Gd", "codopant": "Ac", "share": 75}, "added_cations_1e14_per_cm2": {"Ac": 5.44, "Gd": 1.81}, "method": "Learned potentials made this structure. NEP89 quenched the two films, and PET-MAD relaxed them, and then, with every mass set to 25 u, melted the middle of the stack at 5000 K, held it at 3200 K for 4.5 ps, cooled it to 1400 K in 9 ps and then to 100 K, and relaxed it. r²SCAN in VASP at 420 eV (PAW, Γ point, dipole correction) then relaxed it for up to 12 steps, towards 0.12 eV/Å. Atoms tagged 0 stayed where the potentials put them, and those tagged 2 moved as one body. A threshold shift is the vacuum step of a blank, which is the same stack with a layer of HfO₂, less this stack's. The learned potential is poor for open 4f shells, so it melted Y in place of Gd, and only the DFT relaxation tells the two apart. There Gd is trivalent, with its 4f electrons held in the core, so their levels are left out of the gap. Our DFT code has no PAW file of Eu, Gd or Yb with 4f in the core, so VASP calculated these cells. The undoped ones are our DFT code's.", "check_against_measurements": "This method missed its check: for six elements, differences between mean shifts were 0.32 V off, where 0.25 was allowed and predicting no change gives 0.44. That supports a large change's direction, and not its size. The other quantities are unchecked. No measured shift was compared for Ac. Measured with Gd alone, in other stacks: about −0.35 V from a cap of unknown dose, though +0.11 V without the gate's silicon overlayer (Caraveo-Frescas et al., Applied Physics Letters, 2012).", "limits": "There is no silicon channel, gate metal or fixed charge, and the layer was put at the interface by hand. The potentials have no explicit long-range electrostatics. PET-MAD's energies favour large dipoles more than r²SCAN's do, so it probably exaggerates differences between layers. The slab's free faces can set its gap. The melt's height is fixed by an assumed volume for each oxide, which the added thickness mostly repeats.", "note": "This is one small glass. Its step scatters from glass to glass by 0.6 to 1.2 V, depending on the layer, so only the mean of many is a prediction. A state's shares are of its weight inside VASP's PAW spheres, and another division would give other shares.", "zero_of_the_shifts": "The blank only adds HfO₂ to HfO₂, which should shift nothing, yet its vacuum step lies 0.26 ± 0.05 V from that of the stack with no layer, for an unknown cause. So the zero of these shifts is unsure by about that much, and those from the blank were mostly more negative than the measured ones.", "threshold_shift_of_all_cells_V": {"mean": -0.62, "standard_error": 0.065, "cells": 128, "mean_from_the_stack_with_no_layer": -0.355}, "r2SCAN": {"vacuum_step_hafnia_less_silica_eV": -0.659, "slab_gap_eV": 4.344, "highest_filled_state_shares": {"O": 0.92, "Si": 0.0, "Hf": 0.04, "Ac": 0.03, "Gd": 0.02}, "lowest_empty_state_shares": {"O": 0.23, "Si": 0.05, "Hf": 0.62, "Ac": 0.07, "Gd": 0.03}, "threshold_shift_V": -1.002, "largest_force_left_eV_per_angstrom": 0.075, "dopants": {"Ac": {"effective_coordination_number": 5.0, "oxygen_bond_angstrom": 2.482, "share_of_its_oxygens_on_Si": 0.32, "share_of_its_oxygens_on_Hf": 0.55}, "Gd": {"effective_coordination_number": 5.09, "oxygen_bond_angstrom": 2.28, "share_of_its_oxygens_on_Si": 0.36, "share_of_its_oxygens_on_Hf": 0.55}}, "Si_O_Si_bridges": 44, "oxygens_on_one_Si": 8, "O_O_bonds": 0}, "structure_from_the_learned_potentials": {"cell_angstrom": [10.5, 10.5, 30.0], "elements": "O O O O O O Si O O O O Si O Si O O O O O O Si Si O O O Si O O Si Si O O Si O O O Si Si O O O Si O Si O Si O O O O O Si Si Si O O Si Si O Si O Si O Si O O O Si O O O Si O Hf Hf O O Hf O Hf Hf O O Hf O O Hf O O O O O Hf Hf Hf O O O O O O Hf O Hf O O O Hf O Hf O Hf Hf Hf O O Hf O O O O O O Hf O O O O O O O O Hf O O O Hf Hf O O Hf Hf O O Ac O O Ac O O O Ac Gd O Ac Ac O Ac O O Gd O O O", "tags": "01110010100100101010101110010100001011001011010001100111001001001101110112221122112222222111111122212222122211122111112121111222112112212122211111111111111111111111", "positions_angstrom": [[5.513, 0.102, 5.729], [10.046, 9.105, 11.498], [10.178, 6.528, 12.351], [6.207, 6.618, 10.446], [1.048, 9.253, 6.492], [4.401, 6.578, 8.617], [4.339, 3.417, 9.833], [0.268, 1.223, 5.688], [5.854, 4.708, 16.959], [9.171, 1.807, 7.674], [7.974, 6.078, 5.559], [8.026, 0.747, 14.155], [6.774, 4.021, 6.538], [9.333, 6.546, 8.301], [8.285, 0.327, 12.576], [2.059, 8.61, 8.806], [0.167, 1.104, 12.47], [5.366, 3.629, 8.619], [9.358, 6.911, 9.909], [2.837, 3.448, 9.179], [5.298, 7.559, 9.488], [8.251, 4.642, 6.338], [4.463, 4.656, 10.856], [7.938, 7.84, 12.152], [4.476, 3.691, 14.65], [6.03, 10.327, 8.743], [4.247, 4.987, 6.575], [5.971, 0.049, 10.345], [10.263, 1.562, 8.826], [2.794, 8.868, 10.251], [8.074, 7.434, 7.746], [4.642, 2.486, 6.32], [9.298, 1.867, 6.054], [9.106, 3.44, 5.616], [9.57, 0.744, 10.08], [2.879, 0.58, 6.228], [4.574, 0.562, 11.136], [0.761, 5.326, 12.295], [4.71, 0.629, 8.202], [7.489, 8.835, 5.633], [4.577, 2.125, 10.743], [4.408, 0.924, 6.612], [2.138, 7.96, 11.475], [1.086, 2.42, 12.799], [7.22, 0.104, 7.689], [2.992, 7.217, 12.678], [5.75, 8.758, 8.506], [9.016, 5.047, 7.727], [2.831, 7.26, 6.672], [1.969, 2.645, 11.466], [3.11, 10.43, 10.589], [1.318, 0.357, 6.608], [1.547, 7.996, 7.398], [1.565, 3.536, 10.166], [2.037, 5.946, 13.151], [1.208, 5.014, 10.76], [7.268, 7.373, 6.313], [4.265, 6.544, 6.995], [4.75, 0.271, 12.7], [5.257, 3.793, 7.007], [1.049, 0.831, 8.145], [5.515, 5.625, 11.575], [5.643, 7.14, 6.353], [7.098, 10.354, 6.077], [6.825, 10.316, 14.805], [4.3, 8.305, 10.489], [0.276, 7.023, 7.681], [9.621, 0.189, 11.611], [6.544, 5.006, 12.59], [0.25, 2.978, 9.439], [8.124, 0.929, 5.416], [9.318, 7.587, 11.408], [2.086, 2.046, 20.676], [0.38, 1.947, 24.154], [0.381, 7.202, 24.152], [5.633, 3.1, 24.575], [0.048, 10.288, 18.543], [5.354, 3.142, 18.452], [9.134, 8.351, 24.577], [9.132, 9.786, 23.048], [0.336, 0.89, 20.404], [10.411, 7.671, 19.531], [2.126, 8.349, 24.578], [7.38, 7.203, 24.157], [7.38, 0.697, 22.567], [3.88, 0.697, 22.565], [2.131, 4.536, 23.055], [5.631, 8.351, 24.584], [9.131, 5.909, 24.525], [7.592, 7.859, 19.846], [5.736, 10.07, 20.951], [5.291, 7.255, 20.376], [5.774, 8.856, 19.279], [9.039, 8.94, 18.927], [7.319, 1.093, 20.46], [5.537, 7.675, 17.596], [7.384, 3.424, 22.761], [3.881, 5.948, 22.57], [0.384, 5.94, 22.572], [7.306, 2.529, 18.818], [0.382, 3.414, 22.763], [3.88, 7.199, 24.156], [5.628, 0.659, 24.522], [2.13, 9.784, 23.047], [4.104, 9.916, 18.926], [0.381, 8.664, 22.754], [2.134, 5.907, 24.527], [5.632, 4.54, 23.051], [2.035, 10.324, 16.047], [3.778, 0.85, 20.395], [5.555, 1.933, 16.842], [5.63, 9.788, 23.053], [9.134, 4.538, 23.054], [7.281, 6.003, 20.492], [7.319, 10.331, 18.728], [9.112, 5.04, 20.882], [2.092, 3.441, 19.142], [9.103, 2.18, 20.529], [2.129, 3.096, 24.583], [8.516, 8.002, 17.218], [3.881, 3.422, 22.766], [0.424, 2.294, 18.806], [2.152, 4.682, 20.927], [3.917, 5.847, 20.486], [3.591, 2.08, 18.67], [9.13, 0.657, 24.521], [3.882, 8.671, 22.768], [0.38, 0.69, 22.569], [5.721, 4.744, 20.862], [5.479, 2.037, 20.355], [7.38, 5.95, 22.573], [9.103, 10.095, 20.833], [7.062, 6.561, 17.112], [9.131, 3.099, 24.58], [5.629, 5.909, 24.525], [1.864, 7.3, 16.451], [7.381, 1.953, 24.15], [0.556, 6.072, 20.451], [7.38, 8.671, 22.766], [2.129, 0.654, 24.519], [3.88, 1.949, 24.151], [9.172, 3.586, 18.961], [2.016, 10.041, 20.79], [3.847, 4.698, 18.794], [3.408, 5.331, 16.22], [9.059, 2.944, 17.034], [7.489, 2.25, 14.48], [4.168, 1.366, 14.839], [9.301, 0.479, 15.154], [2.113, 3.614, 16.98], [3.188, 8.226, 13.906], [0.621, 1.836, 16.342], [6.514, 4.241, 14.635], [6.849, 6.482, 15.13], [6.262, 8.295, 13.596], [2.047, 8.795, 18.411], [1.883, 2.093, 14.138], [1.02, 8.688, 14.885], [0.413, 4.812, 18.935], [0.31, 3.897, 12.981], [7.58, 1.294, 16.897], [4.508, 6.623, 12.474], [2.381, 7.018, 19.979], [7.833, 5.31, 18.65]]}, "structure_after_r2SCAN": {"cell_angstrom": [10.5, 10.5, 30.0], "elements": "O O O O O O Si O O O O Si O Si O O O O O O Si Si O O O Si O O Si Si O O Si O O O Si Si O O O Si O Si O Si O O O O O Si Si Si O O Si Si O Si O Si O Si O O O Si O O O Si O Hf Hf O O Hf O Hf Hf O O Hf O O Hf O O O O O Hf Hf Hf O O O O O O Hf O Hf O O O Hf O Hf O Hf Hf Hf O O Hf O O O O O O Hf O O O O O O O O Hf O O O Hf Hf O O Hf Hf O O Ac O O Ac O O O Ac Gd O Ac Ac O Ac O O Gd O O O", "tags": "01110010100100101010101110010100001011001011010001100111001001001101110112221122112222222111111122212222122211122111112121111222112112212122211111111111111111111111", "positions_angstrom": [[5.513, 0.102, 5.729], [10.046, 9.128, 11.486], [10.14, 6.573, 12.319], [6.218, 6.606, 10.402], [1.048, 9.253, 6.492], [4.401, 6.578, 8.617], [4.332, 3.433, 9.834], [0.268, 1.223, 5.688], [5.753, 5.054, 16.843], [9.171, 1.807, 7.674], [7.974, 6.078, 5.559], [7.967, 0.865, 14.036], [6.774, 4.021, 6.538], [9.333, 6.546, 8.301], [8.222, 0.364, 12.472], [2.059, 8.61, 8.806], [0.144, 1.125, 12.394], [5.366, 3.629, 8.619], [9.357, 6.922, 9.888], [2.837, 3.448, 9.179], [5.3, 7.559, 9.492], [8.251, 4.642, 6.338], [4.453, 4.677, 10.828], [7.869, 7.922, 12.031], [4.416, 3.913, 14.512], [6.03, 10.327, 8.743], [4.247, 4.987, 6.575], [5.96, 0.065, 10.336], [10.263, 1.562, 8.826], [2.791, 8.876, 10.248], [8.074, 7.434, 7.746], [4.642, 2.486, 6.32], [9.298, 1.867, 6.054], [9.106, 3.44, 5.616], [9.545, 0.728, 10.029], [2.879, 0.58, 6.228], [4.549, 0.578, 11.107], [0.708, 5.365, 12.205], [4.71, 0.629, 8.202], [7.489, 8.835, 5.633], [4.577, 2.14, 10.734], [4.408, 0.924, 6.612], [2.138, 7.966, 11.459], [1.012, 2.478, 12.718], [7.22, 0.104, 7.689], [3.004, 7.173, 12.635], [5.75, 8.758, 8.506], [9.016, 5.047, 7.727], [2.831, 7.26, 6.672], [1.941, 2.682, 11.416], [3.093, 10.447, 10.547], [1.318, 0.357, 6.608], [1.547, 7.996, 7.398], [1.543, 3.574, 10.123], [2.014, 5.917, 13.058], [1.176, 5.069, 10.664], [7.268, 7.373, 6.313], [4.265, 6.544, 6.995], [4.693, 0.257, 12.664], [5.257, 3.793, 7.007], [1.049, 0.831, 8.145], [5.546, 5.611, 11.548], [5.643, 7.14, 6.353], [7.098, 10.354, 6.077], [6.752, 10.499, 14.742], [4.309, 8.33, 10.484], [0.276, 7.023, 7.681], [9.584, 0.204, 11.568], [6.605, 4.962, 12.492], [0.233, 2.994, 9.402], [8.124, 0.929, 5.416], [9.272, 7.624, 11.378], [1.997, 2.342, 20.423], [0.281, 2.275, 23.897], [0.282, 7.53, 23.895], [5.534, 3.428, 24.318], [-0.07, 10.61, 18.322], [5.282, 3.488, 18.282], [9.035, 8.679, 24.32], [9.032, 10.115, 22.791], [0.238, 1.196, 20.173], [10.312, 7.985, 19.341], [2.026, 8.677, 24.321], [7.281, 7.531, 23.9], [7.281, 1.026, 22.31], [3.781, 1.025, 22.308], [2.031, 4.864, 22.798], [5.532, 8.679, 24.327], [9.032, 6.237, 24.268], [7.496, 8.185, 19.668], [5.636, 10.366, 20.724], [5.196, 7.516, 20.042], [5.691, 9.174, 19.04], [8.948, 9.232, 18.731], [7.227, 1.408, 20.239], [5.497, 8.075, 17.324], [7.285, 3.752, 22.504], [3.781, 6.277, 22.313], [0.284, 6.268, 22.315], [7.223, 2.861, 18.656], [0.283, 3.742, 22.506], [3.781, 7.528, 23.899], [5.528, 0.988, 24.265], [2.03, 10.112, 22.79], [4.026, 10.228, 18.709], [0.281, 8.992, 22.497], [2.034, 6.235, 24.27], [5.533, 4.868, 22.794], [2.023, 10.519, 15.876], [3.688, 1.158, 20.152], [5.542, 2.32, 16.656], [5.531, 10.116, 22.796], [9.035, 4.866, 22.797], [7.172, 6.322, 20.244], [7.228, 10.624, 18.54], [9.007, 5.342, 20.656], [1.996, 3.744, 18.898], [9.01, 2.473, 20.323], [2.029, 3.424, 24.326], [8.439, 8.289, 17.046], [3.782, 3.75, 22.509], [0.304, 2.619, 18.628], [2.049, 4.98, 20.696], [3.801, 6.15, 20.241], [3.54, 2.41, 18.473], [9.03, 0.985, 24.264], [3.782, 8.999, 22.51], [0.281, 1.018, 22.312], [5.614, 5.05, 20.621], [5.391, 2.329, 20.158], [7.28, 6.278, 22.316], [9.014, 10.4, 20.619], [6.974, 6.878, 16.899], [9.032, 3.427, 24.323], [5.53, 6.237, 24.268], [1.666, 7.531, 16.259], [7.282, 2.282, 23.893], [0.46, 6.373, 20.203], [7.281, 8.999, 22.509], [2.03, 0.983, 24.262], [3.78, 2.278, 23.894], [9.082, 3.901, 18.756], [1.926, 10.358, 20.57], [3.729, 5.007, 18.574], [3.281, 5.61, 15.98], [8.951, 3.268, 16.832], [7.471, 2.384, 14.294], [4.1, 1.562, 14.788], [9.269, 0.605, 14.998], [2.004, 3.847, 16.799], [3.215, 8.158, 13.876], [0.522, 2.013, 16.23], [6.498, 4.388, 14.615], [6.803, 6.712, 14.952], [6.11, 8.547, 13.426], [1.955, 9.085, 18.166], [1.816, 2.225, 14.052], [0.95, 8.917, 14.627], [0.313, 5.122, 18.704], [0.196, 3.934, 12.83], [7.528, 1.547, 16.725], [4.519, 6.603, 12.416], [2.273, 7.302, 19.757], [7.759, 5.634, 18.44]]}, "run_times": ["melt and quench of 2 cells with the learned potential PET-MAD, 64 runs (164 atoms): 2,941 to 5,178 s each on 4 vCPUs (AMD EPYC, Intel Xeon).", "r²SCAN relaxation in VASP, 128 runs (164 atoms): 1,108 to 4,688 s each on 16 vCPUs (AMD EPYC, Intel Xeon).", "HSE06 single point in VASP, 4 runs (164 atoms): 1,620 to 2,258 s each on 16 vCPUs (AMD EPYC, Intel Xeon)."]}